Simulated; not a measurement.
{"material": "amorphous Ga₀.₉Sr₀.₁O₁.₄₅ on GaN", "family": "amorphous insulators on GaN and silicon carbide", "design": {"channel": "GaN", "host": "Ga", "guest": "Sr", "share": 0.1, "nitrogen": 0}, "what": "one periodic stack of amorphous Ga₀.₉Sr₀.₁O₁.₄₅ and GaN(0001), with two interfaces", "formula": "Ga166Sr5H18N120O83", "method": "Quenched from the melt with the learned potential PET-MAD, and partly relaxed in r²SCAN with the channel's inner planes held. The barriers use this stack's line-up, HSE06 edges for the channel, and dielectric-dependent PBE0 edges for the vibrating glass. The channel is two mirrored halves, whose backs are capped with hydrogen and face each other across a gap.", "check_against_measurements": {"summary": "Barriers for holes were compared with 18 photoemission values from three groups, mostly of simple oxides on GaN. A change of insulator within one group's values was 0.63 eV off, against 1.03 eV for predicting no change, but among the metal oxides alone it was hardly better than predicting no change. Barriers for electrons failed the same check (1.6 eV off, no better than no change), and oxynitrides, the interface's own dipole and the other properties are unchecked.", "properties": {"barrier for holes": {"bar": "missed, with an error in a change of 0.63 eV, where 0.5 was allowed and predicting no change gives 1.03", "least_change_taken_as_resolved": "0.65 eV"}}, "failed": {"barrier for electrons": "an error in a change of 1.63 eV, against a bar of 0.50 and 1.60 for predicting no change"}}, "known_limit": "Against 12 measured cases on GaN and SiC, ten of this method's conduction edges were within about 0.8 eV, as often high as low. MgO's was about 3 eV too low, and that of an oxide of Al and Ti 1.5 eV too high. So a change in the barrier for electrons between insulators was no better than predicting none.", "caveats": ["By our own rule, a cell is partly crystallised if its cations' strongest Bragg peak is over half a perfect crystal's. Glassy ones have 0.15 to 0.4 of it, and some lie between.", "The hybrid's gaps of these glasses can miss those of real films by about 2 eV either way. Silica's is 9.9 eV against a measured 8.9 (Afanas'ev and Stesmans, 2000), and MgO's barriers on GaN are 2.3 eV for holes and 0.1 for electrons, against a measured 1.2 and 2.8 (Supardan and colleagues, 2019)."], "against_photoemission": "This very pair wasn't compared. In the check's Ga₂O₃ on GaN, the insulator's conduction edge over the channel's valence edge is 0.38 eV below one group's measured value, and the barrier for holes is within 0.1 eV of one group's measured value. This design may miss by another amount.", "quench_ps": 13.8, "partly_crystallised": false, "strongest_bragg_peak_of_the_cations": 0.179, "barriers_ev": {"electrons": 0.605, "holes": 1.126}, "r2scan_gap_at_one_k_point_ev": 2.312, "largest_force_left_ev_angstrom": 0.102, "structure_from_learned_potential": {"lattice_angstrom": [[9.567, 5.524, 0.0], [-9.567, 5.524, 0.0], [0.0, 0.0, 47.91]], "sites_fractional": [["Ga", 0.0003, 0.5033, 0.5829], ["Ga", 0.1706, 0.84, 0.5865], ["Ga", 0.0026, 0.0012, 0.5877], ["Ga", 0.1711, 0.3323, 0.584], ["Ga", 0.332, 0.6647, 0.5879], ["Ga", 0.3378, 0.1702, 0.5835], ["Ga", 0.5022, 0.5006, 0.5857], ["Ga", 0.6715, 0.8355, 0.5887], ["Ga", 0.4999, 0.997, 0.5848], ["Ga", 0.6668, 0.3357, 0.5812], ["Ga", 0.8378, 0.67, 0.5844], ["Ga", 0.8348, 0.1699, 0.5858], ["N", 0.1705, 0.6727, 0.5725], ["N", 0.3349, 0.001, 0.5719], ["N", 0.1665, 0.1648, 0.5719], ["N", 0.3367, 0.5022, 0.5724], ["N", 0.501, 0.829, 0.5737], ["N", 0.5003, 0.3367, 0.5702], ["N", 0.6689, 0.6677, 0.573], ["N", 0.8365, 0.0034, 0.5734], ["N", 0.6672, 0.1662, 0.5714], ["N", 0.835, 0.5028, 0.5705], ["N", 0.0032, 0.8361, 0.5724], ["N", 0.0035, 0.3352, 0.5724], ["Ga", 0.1684, 0.6686, 0.5317], ["Ga", 0.3332, 0.9996, 0.5313], ["Ga", 0.1658, 0.1656, 0.5313], ["Ga", 0.3343, 0.5011, 0.5317], ["Ga", 0.5003, 0.8319, 0.5325], ["Ga", 0.4994, 0.3341, 0.5304], ["Ga", 0.6667, 0.667, 0.532], ["Ga", 0.8337, 0.9999, 0.5324], ["Ga", 0.6667, 0.1658, 0.531], ["Ga", 0.8339, 0.501, 0.5303], ["Ga", 0.0009, 0.8342, 0.5317], ["Ga", 0.0001, 0.3329, 0.5313], ["N", 0.0, 0.5, 0.5181], ["N", 0.1667, 0.8333, 0.5181], ["N", 0.0, 0.0, 0.5181], ["N", 0.1667, 0.3333, 0.5181], ["N", 0.3333, 0.6667, 0.5181], ["N", 0.3333, 0.1667, 0.5181], ["N", 0.5, 0.5, 0.5181], ["N", 0.6667, 0.8333, 0.5181], ["N", 0.5, 0.0, 0.5181], ["N", 0.6667, 0.3333, 0.5181], ["N", 0.8333, 0.6667, 0.5181], ["N", 0.8333, 0.1667, 0.5181], ["Ga", 0.0, 0.5, 0.4772], ["Ga", 0.1667, 0.8333, 0.4772], ["Ga", 0.0, 0.0, 0.4772], ["Ga", 0.1667, 0.3333, 0.4772], ["Ga", 0.3333, 0.6667, 0.4772], ["Ga", 0.3333, 0.1667, 0.4772], ["Ga", 0.5, 0.5, 0.4772], ["Ga", 0.6667, 0.8333, 0.4772], ["Ga", 0.5, 0.0, 0.4772], ["Ga", 0.6667, 0.3333, 0.4772], ["Ga", 0.8333, 0.6667, 0.4772], ["Ga", 0.8333, 0.1667, 0.4772], ["N", 0.1667, 0.6667, 0.4639], ["N", 0.3333, 1.0, 0.4639], ["N", 0.1667, 0.1667, 0.4639], ["N", 0.3333, 0.5, 0.4639], ["N", 0.5, 0.8333, 0.4639], ["N", 0.5, 0.3333, 0.4639], ["N", 0.6667, 0.6667, 0.4639], ["N", 0.8333, 1.0, 0.4639], ["N", 0.6667, 0.1667, 0.4639], ["N", 0.8333, 0.5, 0.4639], ["N", 0.0, 0.8333, 0.4639], ["N", 1.0, 0.3333, 0.4639], ["Ga", 0.1667, 0.6667, 0.423], ["Ga", 0.3333, 1.0, 0.423], ["Ga", 0.1667, 0.1667, 0.423], ["Ga", 0.3333, 0.5, 0.423], ["Ga", 0.5, 0.8333, 0.423], ["Ga", 0.5, 0.3333, 0.423], ["Ga", 0.6667, 0.6667, 0.423], ["Ga", 0.8333, 1.0, 0.423], ["Ga", 0.6667, 0.1667, 0.423], ["Ga", 0.8333, 0.5, 0.423], ["Ga", 0.0, 0.8333, 0.423], ["Ga", 1.0, 0.3333, 0.423], ["N", 0.0, 0.5, 0.4096], ["N", 0.1667, 0.8333, 0.4096], ["N", 0.0, 0.0, 0.4096], ["N", 0.1667, 0.3333, 0.4096], ["N", 0.3333, 0.6667, 0.4096], ["N", 0.3333, 0.1667, 0.4096], ["N", 0.5, 0.5, 0.4096], ["N", 0.6667, 0.8333, 0.4096], ["N", 0.5, 0.0, 0.4096], ["N", 0.6667, 0.3333, 0.4096], ["N", 0.8333, 0.6667, 0.4096], ["N", 0.8333, 0.1667, 0.4096], ["Ga", 0.0, 0.5, 0.3688], ["Ga", 0.1667, 0.8333, 0.3688], ["Ga", 0.0, 0.0, 0.3688], ["Ga", 0.1667, 0.3333, 0.3688], ["Ga", 0.3333, 0.6667, 0.3688], ["Ga", 0.3333, 0.1667, 0.3688], ["Ga", 0.5, 0.5, 0.3688], ["Ga", 0.6667, 0.8333, 0.3688], ["Ga", 0.5, 0.0, 0.3688], ["Ga", 0.6667, 0.3333, 0.3688], ["Ga", 0.8333, 0.6667, 0.3688], ["Ga", 0.8333, 0.1667, 0.3688], ["N", 0.1667, 0.6667, 0.3554], ["N", 0.3333, 1.0, 0.3554], ["N", 0.1667, 0.1667, 0.3554], ["N", 0.3333, 0.5, 0.3554], ["N", 0.5, 0.8333, 0.3554], ["N", 0.5, 0.3333, 0.3554], ["N", 0.6667, 0.6667, 0.3554], ["N", 0.8333, 1.0, 0.3554], ["N", 0.6667, 0.1667, 0.3554], ["N", 0.8333, 0.5, 0.3554], ["N", 0.0, 0.8333, 0.3554], ["N", 1.0, 0.3333, 0.3554], ["H", 0.3333, 1.0, 0.3341], ["H", 0.1667, 0.1667, 0.3341], ["H", 0.3333, 0.5, 0.3341], ["H", 0.5, 0.8333, 0.3341], ["H", 0.6667, 0.6667, 0.3341], ["H", 0.6667, 0.1667, 0.3341], ["H", 0.8333, 0.5, 0.3341], ["H", 0.0, 0.8333, 0.3341], ["H", 1.0, 0.3333, 0.3341], ["Ga", 0.002, 0.4962, 0.9998], ["Ga", 0.1666, 0.8309, 0.0007], ["Ga", 0.0037, 0.9987, 0.0011], ["Ga", 0.1681, 0.3274, 0.9999], ["Ga", 0.3353, 0.6624, 0.9983], ["Ga", 0.3345, 0.1646, 0.0021], ["Ga", 0.5037, 0.4971, 0.9977], ["Ga", 0.6666, 0.8328, 0.9976], ["Ga", 0.4973, 0.9955, 0.0012], ["Ga", 0.6671, 0.3297, 0.0028], ["Ga", 0.8302, 0.6642, 0.9999], ["Ga", 0.8323, 0.1615, 0.002], ["N", 0.1688, 0.663, 0.0124], ["N", 0.3319, 0.9969, 0.0145], ["N", 0.1677, 0.1647, 0.0145], ["N", 0.3357, 0.4965, 0.0121], ["N", 0.5, 0.828, 0.0128], ["N", 0.5013, 0.3326, 0.0142], ["N", 0.6649, 0.6669, 0.0125], ["N", 0.8332, 0.9945, 0.013], ["N", 0.6647, 0.1609, 0.0147], ["N", 0.8367, 0.5001, 0.0131], ["N", 0.9984, 0.8288, 0.0138], ["N", 0.0015, 0.3297, 0.0137], ["Ga", 0.1675, 0.6662, 0.0537], ["Ga", 0.3332, 0.9996, 0.0547], ["Ga", 0.1668, 0.1668, 0.0547], ["Ga", 0.3343, 0.4998, 0.0533], ["Ga", 0.5002, 0.832, 0.0537], ["Ga", 0.5, 0.334, 0.0545], ["Ga", 0.666, 0.6668, 0.0534], ["Ga", 0.8328, 0.9983, 0.054], ["Ga", 0.666, 0.1655, 0.0549], ["Ga", 0.8345, 0.5009, 0.0541], ["Ga", 0.9998, 0.8326, 0.0542], ["Ga", 0.0007, 0.3332, 0.0542], ["N", 0.0, 0.5, 0.0676], ["N", 0.1667, 0.8333, 0.0676], ["N", 0.0, 0.0, 0.0676], ["N", 0.1667, 0.3333, 0.0676], ["N", 0.3333, 0.6667, 0.0676], ["N", 0.3333, 0.1667, 0.0676], ["N", 0.5, 0.5, 0.0676], ["N", 0.6667, 0.8333, 0.0676], ["N", 0.5, 0.0, 0.0676], ["N", 0.6667, 0.3333, 0.0676], ["N", 0.8333, 0.6667, 0.0676], ["N", 0.8333, 0.1667, 0.0676], ["Ga", 0.0, 0.5, 0.1084], ["Ga", 0.1667, 0.8333, 0.1084], ["Ga", 0.0, 0.0, 0.1084], ["Ga", 0.1667, 0.3333, 0.1084], ["Ga", 0.3333, 0.6667, 0.1084], ["Ga", 0.3333, 0.1667, 0.1084], ["Ga", 0.5, 0.5, 0.1084], ["Ga", 0.6667, 0.8333, 0.1084], ["Ga", 0.5, 0.0, 0.1084], ["Ga", 0.6667, 0.3333, 0.1084], ["Ga", 0.8333, 0.6667, 0.1084], ["Ga", 0.8333, 0.1667, 0.1084], ["N", 0.1667, 0.6667, 0.1218], ["N", 0.3333, 1.0, 0.1218], ["N", 0.1667, 0.1667, 0.1218], ["N", 0.3333, 0.5, 0.1218], ["N", 0.5, 0.8333, 0.1218], ["N", 0.5, 0.3333, 0.1218], ["N", 0.6667, 0.6667, 0.1218], ["N", 0.8333, 1.0, 0.1218], ["N", 0.6667, 0.1667, 0.1218], ["N", 0.8333, 0.5, 0.1218], ["N", 0.0, 0.8333, 0.1218], ["N", 1.0, 0.3333, 0.1218], ["Ga", 0.1667, 0.6667, 0.1626], ["Ga", 0.3333, 1.0, 0.1626], ["Ga", 0.1667, 0.1667, 0.1626], ["Ga", 0.3333, 0.5, 0.1626], ["Ga", 0.5, 0.8333, 0.1626], ["Ga", 0.5, 0.3333, 0.1626], ["Ga", 0.6667, 0.6667, 0.1626], ["Ga", 0.8333, 1.0, 0.1626], ["Ga", 0.6667, 0.1667, 0.1626], ["Ga", 0.8333, 0.5, 0.1626], ["Ga", 0.0, 0.8333, 0.1626], ["Ga", 1.0, 0.3333, 0.1626], ["N", 0.0, 0.5, 0.176], ["N", 0.1667, 0.8333, 0.176], ["N", 0.0, 0.0, 0.176], ["N", 0.1667, 0.3333, 0.176], ["N", 0.3333, 0.6667, 0.176], ["N", 0.3333, 0.1667, 0.176], ["N", 0.5, 0.5, 0.176], ["N", 0.6667, 0.8333, 0.176], ["N", 0.5, 0.0, 0.176], ["N", 0.6667, 0.3333, 0.176], ["N", 0.8333, 0.6667, 0.176], ["N", 0.8333, 0.1667, 0.176], ["Ga", 0.0, 0.5, 0.2168], ["Ga", 0.1667, 0.8333, 0.2168], ["Ga", 0.0, 0.0, 0.2168], ["Ga", 0.1667, 0.3333, 0.2168], ["Ga", 0.3333, 0.6667, 0.2168], ["Ga", 0.3333, 0.1667, 0.2168], ["Ga", 0.5, 0.5, 0.2168], ["Ga", 0.6667, 0.8333, 0.2168], ["Ga", 0.5, 0.0, 0.2168], ["Ga", 0.6667, 0.3333, 0.2168], ["Ga", 0.8333, 0.6667, 0.2168], ["Ga", 0.8333, 0.1667, 0.2168], ["N", 0.1667, 0.6667, 0.2302], ["N", 0.3333, 1.0, 0.2302], ["N", 0.1667, 0.1667, 0.2302], ["N", 0.3333, 0.5, 0.2302], ["N", 0.5, 0.8333, 0.2302], ["N", 0.5, 0.3333, 0.2302], ["N", 0.6667, 0.6667, 0.2302], ["N", 0.8333, 1.0, 0.2302], ["N", 0.6667, 0.1667, 0.2302], ["N", 0.8333, 0.5, 0.2302], ["N", 0.0, 0.8333, 0.2302], ["N", 1.0, 0.3333, 0.2302], ["H", 0.3333, 1.0, 0.2515], ["H", 0.1667, 0.1667, 0.2515], ["H", 0.3333, 0.5, 0.2515], ["H", 0.5, 0.8333, 0.2515], ["H", 0.6667, 0.6667, 0.2515], ["H", 0.6667, 0.1667, 0.2515], ["H", 0.8333, 0.5, 0.2515], ["H", 0.0, 0.8333, 0.2515], ["H", 1.0, 0.3333, 0.2515], ["Sr", 0.8404, 0.8092, 0.7525], ["O", 0.9372, 0.1982, 0.8658], ["Ga", 0.0627, 0.3309, 0.8081], ["O", 0.7075, 0.1025, 0.7695], ["Ga", 0.7853, 0.1623, 0.843], ["Ga", 0.6747, 0.4961, 0.6379], ["O", 0.6921, 0.2142, 0.6703], ["O", 0.1863, 0.345, 0.6232], ["O", 0.8023, 0.2598, 0.9127], ["Sr", 0.6349, 0.7633, 0.8578], ["O", 0.5362, 0.7537, 0.6887], ["O", 0.6743, 0.323, 0.9646], ["O", 0.2293, 0.1284, 0.7703], ["Ga", 0.7705, 0.6315, 0.6964], ["O", 0.1994, 0.269, 0.7239], ["O", 0.8458, 0.6525, 0.6236], ["Ga", 0.7864, 0.0225, 0.9372], ["O", 0.6989, 0.6328, 0.7847], ["O", 0.1129, 0.6247, 0.7574], ["Ga", 0.5672, 0.401, 0.7392], ["O", 0.3478, 0.2907, 0.9154], ["Ga", 0.021, 0.0938, 0.8555], ["O", 0.8404, 0.0458, 0.6707], ["Ga", 0.2529, 0.0357, 0.6464], ["O", 0.8746, 0.4768, 0.7844], ["Ga", 0.2904, 0.6839, 0.7427], ["O", 0.3802, 0.4332, 0.6793], ["O", 0.1652, 0.8509, 0.6267], ["Ga", 0.3242, 0.976, 0.9413], ["O", 0.4578, 0.9587, 0.964], ["O", 0.8151, 0.1594, 0.9638], ["O", 0.9616, 0.1113, 0.92], ["Sr", 0.3726, 0.0239, 0.7866], ["O", 0.1578, 0.838, 0.9624], ["O", 0.0894, 0.6647, 0.6723], ["O", 0.4836, 0.1473, 0.9223], ["O", 0.0019, 0.4653, 0.9609], ["O", 0.2473, 0.7788, 0.8121], ["O", 0.1771, 0.3226, 0.9608], ["O", 0.8866, 0.6476, 0.726], ["O", 0.2609, 0.615, 0.7054], ["O", 0.7396, 0.4987, 0.6718], ["O", 0.1318, 0.8053, 0.8699], ["Ga", 0.7125, 0.8962, 0.6935], ["Ga", 0.6945, 0.6105, 0.9333], ["O", 0.6565, 0.8534, 0.9577], ["O", 0.4998, 0.0054, 0.6229], ["Ga", 0.7331, 0.2753, 0.7844], ["O", 0.3009, 0.6389, 0.6263], ["O", 0.6066, 0.5646, 0.7189], ["Ga", 0.0068, 0.8437, 0.9461], ["O", 0.7114, 0.4964, 0.8394], ["Ga", 0.824, 0.3219, 0.9484], ["Ga", 0.1789, 0.1658, 0.9411], ["Ga", 0.5296, 0.1353, 0.6952], ["O", 0.1238, 0.4317, 0.9089], ["Ga", 0.6023, 0.3085, 0.8433], ["Ga", 0.9705, 0.266, 0.902], ["O", 0.7093, 0.9825, 0.8303], ["Ga", 0.853, 0.9107, 0.6458], ["O", 0.4654, 0.2488, 0.7131], ["Ga", 0.1757, 0.4809, 0.9442], ["O", 0.6257, 0.8291, 0.7729], ["O", 0.6476, 0.436, 0.917], ["O", 0.6921, 0.8322, 0.6259], ["O", 0.3776, 0.0306, 0.6716], ["Ga", 0.6345, 0.1743, 0.6339], ["Ga", 0.514, 0.3093, 0.9441], ["Ga", 0.0766, 0.6138, 0.7949], ["Ga", 0.8626, 0.217, 0.6615], ["O", 0.6792, 0.2136, 0.8633], ["O", 0.5413, 0.4871, 0.9606], ["Ga", 0.6025, 0.1216, 0.8981], ["O", 0.4649, 0.3031, 0.8671], ["O", 0.1821, 0.9956, 0.8184], ["Ga", 0.5933, 0.9442, 0.7442], ["Ga", 0.3187, 0.6664, 0.8271], ["O", 0.1926, 0.0087, 0.9213], ["Ga", 0.5219, 0.6236, 0.779], ["O", 0.9803, 0.7033, 0.8097], ["O", 0.0133, 0.9922, 0.6258], ["O", 0.4022, 0.8668, 0.7529], ["O", 0.5791, 0.0157, 0.7095], ["O", 0.6967, 0.3502, 0.7487], ["Sr", 0.955, 0.2007, 0.7359], ["Ga", 0.7896, 0.571, 0.8067], ["Ga", 0.0308, 0.892, 0.8854], ["O", 0.1348, 0.5148, 0.8186], ["Ga", 0.331, 0.3348, 0.6427], ["O", 0.9235, 0.0091, 0.7832], ["O", 0.9092, 0.9019, 0.8582], ["Ga", 0.3118, 0.2595, 0.6983], ["O", 0.2242, 0.1676, 0.6664], ["O", 0.913, 0.7862, 0.9132], ["O", 0.4143, 0.0308, 0.8754], ["O", 0.1568, 0.0837, 0.8753], ["O", 0.3814, 0.7402, 0.8617], ["O", 0.5853, 0.6248, 0.9027], ["Ga", 0.7499, 0.9855, 0.7934], ["Ga", 0.8948, 0.5044, 0.7434], ["Ga", 0.3357, 0.1405, 0.8898], ["O", 0.6589, 0.339, 0.6197], ["O", 0.0369, 0.3762, 0.6678], ["O", 0.8188, 0.8065, 0.6805], ["O", 0.3411, 0.1703, 0.9636], ["O", 0.0268, 0.0084, 0.9628], ["O", 0.4506, 0.6284, 0.8139], ["Ga", 0.0998, 0.0734, 0.7979], ["O", 0.1024, 0.2017, 0.8241], ["Ga", 0.5059, 0.4361, 0.8949], ["O", 0.8691, 0.2605, 0.8106], ["Ga", 0.4434, 0.5842, 0.7065], ["Sr", 0.3794, 0.813, 0.6643], ["Ga", 0.0122, 0.6718, 0.6397], ["Ga", 0.074, 0.5219, 0.6944], ["Ga", 0.2657, 0.3043, 0.7599], ["O", 0.1234, 0.3309, 0.7731], ["O", 0.0071, 0.5159, 0.6215], ["O", 0.4072, 0.6048, 0.746], ["O", 0.8134, 0.194, 0.6236], ["Ga", 0.3155, 0.8389, 0.8806], ["O", 0.3347, 0.6452, 0.9587], ["O", 0.5061, 0.4788, 0.625], ["Ga", 0.1415, 0.477, 0.6364], ["O", 0.8351, 0.6917, 0.9615], ["O", 0.7665, 0.9549, 0.7286], ["O", 0.5843, 0.2263, 0.8082], ["Ga", 0.48, 0.8331, 0.9403], ["O", 0.628, 0.9719, 0.9132], ["O", 0.3432, 0.1853, 0.6216], ["O", 0.4545, 0.4137, 0.7665], ["O", 0.9474, 0.408, 0.7199], ["Ga", 0.1253, 0.8265, 0.8322], ["O", 0.3341, 0.8313, 0.9187]]}, "structure_after_r2scan": {"lattice_angstrom": [[9.567, 5.524, 0.0], [-9.567, 5.524, 0.0], [0.0, 0.0, 47.91]], "sites_fractional": [["Ga", 0.9992, 0.504, 0.5829], ["Ga", 0.1694, 0.8399, 0.5865], ["Ga", 0.002, 0.0015, 0.5879], ["Ga", 0.169, 0.333, 0.584], ["Ga", 0.3309, 0.6655, 0.5883], ["Ga", 0.3367, 0.1714, 0.5837], ["Ga", 0.5001, 0.5009, 0.5856], ["Ga", 0.6709, 0.8363, 0.5884], ["Ga", 0.4987, 0.9971, 0.585], ["Ga", 0.6655, 0.336, 0.5816], ["Ga", 0.8355, 0.6696, 0.5846], ["Ga", 0.8331, 0.1708, 0.5862], ["N", 0.1697, 0.6733, 0.5724], ["N", 0.3338, 0.002, 0.572], ["N", 0.1651, 0.1655, 0.572], ["N", 0.3351, 0.5029, 0.5725], ["N", 0.5001, 0.8294, 0.5738], ["N", 0.4994, 0.3372, 0.5703], ["N", 0.6675, 0.6679, 0.5729], ["N", 0.8368, 0.005, 0.5736], ["N", 0.666, 0.1668, 0.5715], ["N", 0.8336, 0.503, 0.5706], ["N", 0.0016, 0.8362, 0.5726], ["N", 0.0017, 0.3358, 0.5724], ["Ga", 0.1685, 0.6688, 0.5317], ["Ga", 0.3332, 0.9998, 0.5314], ["Ga", 0.1655, 0.1657, 0.5314], ["Ga", 0.3342, 0.5013, 0.5317], ["Ga", 0.5001, 0.8318, 0.5325], ["Ga", 0.4993, 0.3341, 0.5304], ["Ga", 0.6665, 0.667, 0.532], ["Ga", 0.834, 0.0005, 0.5325], ["Ga", 0.6666, 0.1659, 0.5311], ["Ga", 0.8336, 0.501, 0.5304], ["Ga", 0.0007, 0.8343, 0.5318], ["Ga", 0.9998, 0.3329, 0.5314], ["N", 0.0, 0.5, 0.5181], ["N", 0.1667, 0.8333, 0.5181], ["N", 0.0, 0.0, 0.5181], ["N", 0.1667, 0.3333, 0.5181], ["N", 0.3333, 0.6667, 0.5181], ["N", 0.3333, 0.1667, 0.5181], ["N", 0.5, 0.5, 0.5181], ["N", 0.6667, 0.8333, 0.5181], ["N", 0.5, 0.0, 0.5181], ["N", 0.6667, 0.3333, 0.5181], ["N", 0.8333, 0.6667, 0.5181], ["N", 0.8333, 0.1667, 0.5181], ["Ga", 0.0, 0.5, 0.4772], ["Ga", 0.1667, 0.8333, 0.4772], ["Ga", 0.0, 0.0, 0.4772], ["Ga", 0.1667, 0.3333, 0.4772], ["Ga", 0.3333, 0.6667, 0.4772], ["Ga", 0.3333, 0.1667, 0.4772], ["Ga", 0.5, 0.5, 0.4772], ["Ga", 0.6667, 0.8333, 0.4772], ["Ga", 0.5, 0.0, 0.4772], ["Ga", 0.6667, 0.3333, 0.4772], ["Ga", 0.8333, 0.6667, 0.4772], ["Ga", 0.8333, 0.1667, 0.4772], ["N", 0.1667, 0.6667, 0.4639], ["N", 0.3333, 1.0, 0.4639], ["N", 0.1667, 0.1667, 0.4639], ["N", 0.3333, 0.5, 0.4639], ["N", 0.5, 0.8333, 0.4639], ["N", 0.5, 0.3333, 0.4639], ["N", 0.6667, 0.6667, 0.4639], ["N", 0.8333, 1.0, 0.4639], ["N", 0.6667, 0.1667, 0.4639], ["N", 0.8333, 0.5, 0.4639], ["N", 0.0, 0.8333, 0.4639], ["N", 1.0, 0.3333, 0.4639], ["Ga", 0.1667, 0.6667, 0.423], ["Ga", 0.3333, 1.0, 0.423], ["Ga", 0.1667, 0.1667, 0.423], ["Ga", 0.3333, 0.5, 0.423], ["Ga", 0.5, 0.8333, 0.423], ["Ga", 0.5, 0.3333, 0.423], ["Ga", 0.6667, 0.6667, 0.423], ["Ga", 0.8333, 1.0, 0.423], ["Ga", 0.6667, 0.1667, 0.423], ["Ga", 0.8333, 0.5, 0.423], ["Ga", 0.0, 0.8333, 0.423], ["Ga", 1.0, 0.3333, 0.423], ["N", 0.0, 0.5, 0.4096], ["N", 0.1667, 0.8333, 0.4096], ["N", 0.0, 0.0, 0.4096], ["N", 0.1667, 0.3333, 0.4096], ["N", 0.3333, 0.6667, 0.4096], ["N", 0.3333, 0.1667, 0.4096], ["N", 0.5, 0.5, 0.4096], ["N", 0.6667, 0.8333, 0.4096], ["N", 0.5, 0.0, 0.4096], ["N", 0.6667, 0.3333, 0.4096], ["N", 0.8333, 0.6667, 0.4096], ["N", 0.8333, 0.1667, 0.4096], ["Ga", 0.0, 0.5, 0.3688], ["Ga", 0.1667, 0.8333, 0.3688], ["Ga", 0.0, 0.0, 0.3688], ["Ga", 0.1667, 0.3333, 0.3688], ["Ga", 0.3333, 0.6667, 0.3688], ["Ga", 0.3333, 0.1667, 0.3688], ["Ga", 0.5, 0.5, 0.3688], ["Ga", 0.6667, 0.8333, 0.3688], ["Ga", 0.5, 0.0, 0.3688], ["Ga", 0.6667, 0.3333, 0.3688], ["Ga", 0.8333, 0.6667, 0.3688], ["Ga", 0.8333, 0.1667, 0.3688], ["N", 0.1667, 0.6667, 0.3554], ["N", 0.3333, 1.0, 0.3554], ["N", 0.1667, 0.1667, 0.3554], ["N", 0.3333, 0.5, 0.3554], ["N", 0.5, 0.8333, 0.3554], ["N", 0.5, 0.3333, 0.3554], ["N", 0.6667, 0.6667, 0.3554], ["N", 0.8333, 1.0, 0.3554], ["N", 0.6667, 0.1667, 0.3554], ["N", 0.8333, 0.5, 0.3554], ["N", 0.0, 0.8333, 0.3554], ["N", 1.0, 0.3333, 0.3554], ["H", 0.3333, 1.0, 0.3341], ["H", 0.1667, 0.1667, 0.3341], ["H", 0.3333, 0.5, 0.3341], ["H", 0.5, 0.8333, 0.3341], ["H", 0.6667, 0.6667, 0.3341], ["H", 0.6667, 0.1667, 0.3341], ["H", 0.8333, 0.5, 0.3341], ["H", 0.0, 0.8333, 0.3341], ["H", 1.0, 0.3333, 0.3341], ["Ga", 0.0003, 0.4972, 0.9998], ["Ga", 0.1652, 0.8326, 0.0004], ["Ga", 0.0031, 0.0009, 0.001], ["Ga", 0.167, 0.3289, 0.0001], ["Ga", 0.3334, 0.663, 0.9981], ["Ga", 0.3348, 0.1668, 0.0029], ["Ga", 0.5038, 0.4987, 0.9976], ["Ga", 0.6641, 0.8333, 0.9974], ["Ga", 0.4956, 0.9958, 0.0011], ["Ga", 0.6668, 0.3314, 0.003], ["Ga", 0.8298, 0.6667, 0.9997], ["Ga", 0.8306, 0.1622, 0.0015], ["N", 0.1675, 0.6645, 0.0122], ["N", 0.3309, 0.9979, 0.0146], ["N", 0.1672, 0.1664, 0.0146], ["N", 0.3353, 0.4979, 0.0121], ["N", 0.4981, 0.8284, 0.0128], ["N", 0.5019, 0.3349, 0.0145], ["N", 0.6643, 0.6684, 0.0125], ["N", 0.8318, 0.9954, 0.0127], ["N", 0.6633, 0.1615, 0.0146], ["N", 0.8363, 0.5024, 0.0132], ["N", 0.9978, 0.8311, 0.0137], ["N", 0.9999, 0.3302, 0.0135], ["Ga", 0.1673, 0.6665, 0.0536], ["Ga", 0.333, 0.9996, 0.0547], ["Ga", 0.1665, 0.1669, 0.0548], ["Ga", 0.3343, 0.5001, 0.0532], ["Ga", 0.4999, 0.832, 0.0536], ["Ga", 0.5002, 0.3345, 0.0547], ["Ga", 0.6659, 0.6671, 0.0534], ["Ga", 0.8325, 0.9984, 0.0538], ["Ga", 0.6658, 0.1655, 0.0548], ["Ga", 0.8346, 0.5014, 0.0541], ["Ga", 0.9996, 0.8329, 0.0541], ["Ga", 0.0004, 0.3331, 0.0542], ["N", 0.0, 0.5, 0.0676], ["N", 0.1667, 0.8333, 0.0676], ["N", 0.0, 0.0, 0.0676], ["N", 0.1667, 0.3333, 0.0676], ["N", 0.3333, 0.6667, 0.0676], ["N", 0.3333, 0.1667, 0.0676], ["N", 0.5, 0.5, 0.0676], ["N", 0.6667, 0.8333, 0.0676], ["N", 0.5, 0.0, 0.0676], ["N", 0.6667, 0.3333, 0.0676], ["N", 0.8333, 0.6667, 0.0676], ["N", 0.8333, 0.1667, 0.0676], ["Ga", 0.0, 0.5, 0.1084], ["Ga", 0.1667, 0.8333, 0.1084], ["Ga", 0.0, 0.0, 0.1084], ["Ga", 0.1667, 0.3333, 0.1084], ["Ga", 0.3333, 0.6667, 0.1084], ["Ga", 0.3333, 0.1667, 0.1084], ["Ga", 0.5, 0.5, 0.1084], ["Ga", 0.6667, 0.8333, 0.1084], ["Ga", 0.5, 0.0, 0.1084], ["Ga", 0.6667, 0.3333, 0.1084], ["Ga", 0.8333, 0.6667, 0.1084], ["Ga", 0.8333, 0.1667, 0.1084], ["N", 0.1667, 0.6667, 0.1218], ["N", 0.3333, 1.0, 0.1218], ["N", 0.1667, 0.1667, 0.1218], ["N", 0.3333, 0.5, 0.1218], ["N", 0.5, 0.8333, 0.1218], ["N", 0.5, 0.3333, 0.1218], ["N", 0.6667, 0.6667, 0.1218], ["N", 0.8333, 1.0, 0.1218], ["N", 0.6667, 0.1667, 0.1218], ["N", 0.8333, 0.5, 0.1218], ["N", 0.0, 0.8333, 0.1218], ["N", 1.0, 0.3333, 0.1218], ["Ga", 0.1667, 0.6667, 0.1626], ["Ga", 0.3333, 1.0, 0.1626], ["Ga", 0.1667, 0.1667, 0.1626], ["Ga", 0.3333, 0.5, 0.1626], ["Ga", 0.5, 0.8333, 0.1626], ["Ga", 0.5, 0.3333, 0.1626], ["Ga", 0.6667, 0.6667, 0.1626], ["Ga", 0.8333, 1.0, 0.1626], ["Ga", 0.6667, 0.1667, 0.1626], ["Ga", 0.8333, 0.5, 0.1626], ["Ga", 0.0, 0.8333, 0.1626], ["Ga", 1.0, 0.3333, 0.1626], ["N", 0.0, 0.5, 0.176], ["N", 0.1667, 0.8333, 0.176], ["N", 0.0, 0.0, 0.176], ["N", 0.1667, 0.3333, 0.176], ["N", 0.3333, 0.6667, 0.176], ["N", 0.3333, 0.1667, 0.176], ["N", 0.5, 0.5, 0.176], ["N", 0.6667, 0.8333, 0.176], ["N", 0.5, 0.0, 0.176], ["N", 0.6667, 0.3333, 0.176], ["N", 0.8333, 0.6667, 0.176], ["N", 0.8333, 0.1667, 0.176], ["Ga", 0.0, 0.5, 0.2168], ["Ga", 0.1667, 0.8333, 0.2168], ["Ga", 0.0, 0.0, 0.2168], ["Ga", 0.1667, 0.3333, 0.2168], ["Ga", 0.3333, 0.6667, 0.2168], ["Ga", 0.3333, 0.1667, 0.2168], ["Ga", 0.5, 0.5, 0.2168], ["Ga", 0.6667, 0.8333, 0.2168], ["Ga", 0.5, 0.0, 0.2168], ["Ga", 0.6667, 0.3333, 0.2168], ["Ga", 0.8333, 0.6667, 0.2168], ["Ga", 0.8333, 0.1667, 0.2168], ["N", 0.1667, 0.6667, 0.2302], ["N", 0.3333, 1.0, 0.2302], ["N", 0.1667, 0.1667, 0.2302], ["N", 0.3333, 0.5, 0.2302], ["N", 0.5, 0.8333, 0.2302], ["N", 0.5, 0.3333, 0.2302], ["N", 0.6667, 0.6667, 0.2302], ["N", 0.8333, 1.0, 0.2302], ["N", 0.6667, 0.1667, 0.2302], ["N", 0.8333, 0.5, 0.2302], ["N", 0.0, 0.8333, 0.2302], ["N", 1.0, 0.3333, 0.2302], ["H", 0.3333, 1.0, 0.2515], ["H", 0.1667, 0.1667, 0.2515], ["H", 0.3333, 0.5, 0.2515], ["H", 0.5, 0.8333, 0.2515], ["H", 0.6667, 0.6667, 0.2515], ["H", 0.6667, 0.1667, 0.2515], ["H", 0.8333, 0.5, 0.2515], ["H", 0.0, 0.8333, 0.2515], ["H", 1.0, 0.3333, 0.2515], ["Sr", 0.8251, 0.8123, 0.7525], ["O", 0.9251, 0.2032, 0.8649], ["Ga", 0.0487, 0.3351, 0.8084], ["O", 0.6923, 0.1054, 0.769], ["Ga", 0.7718, 0.1657, 0.8427], ["Ga", 0.6689, 0.4961, 0.6381], ["O", 0.6847, 0.2124, 0.6708], ["O", 0.1814, 0.3479, 0.623], ["O", 0.7905, 0.2601, 0.9124], ["Sr", 0.6168, 0.7694, 0.8581], ["O", 0.5262, 0.7561, 0.6878], ["O", 0.6751, 0.3289, 0.9649], ["O", 0.2127, 0.1321, 0.7694], ["Ga", 0.7573, 0.6309, 0.6966], ["O", 0.1865, 0.278, 0.7237], ["O", 0.8406, 0.6506, 0.6238], ["Ga", 0.7683, 0.0176, 0.9365], ["O", 0.6844, 0.6351, 0.7847], ["O", 0.0985, 0.6265, 0.7572], ["Ga", 0.5532, 0.4046, 0.7393], ["O", 0.3438, 0.2938, 0.9156], ["Ga", 0.0064, 0.0962, 0.8552], ["O", 0.8339, 0.0469, 0.6704], ["Ga", 0.2352, 0.0391, 0.6459], ["O", 0.8605, 0.4796, 0.7842], ["Ga", 0.2768, 0.6854, 0.743], ["O", 0.3696, 0.4384, 0.679], ["O", 0.161, 0.8507, 0.6266], ["Ga", 0.3215, 0.979, 0.941], ["O", 0.4494, 0.9548, 0.9641], ["O", 0.8081, 0.1586, 0.9634], ["O", 0.9333, 0.0963, 0.9176], ["Sr", 0.3569, 0.0279, 0.7856], ["O", 0.1543, 0.844, 0.9623], ["O", 0.0773, 0.6656, 0.6727], ["O", 0.4823, 0.1502, 0.924], ["O", 0.9979, 0.4643, 0.961], ["O", 0.2329, 0.7835, 0.8115], ["O", 0.1746, 0.3241, 0.961], ["O", 0.8731, 0.6497, 0.7262], ["O", 0.2507, 0.6188, 0.7054], ["O", 0.7215, 0.494, 0.6727], ["O", 0.1156, 0.8078, 0.8694], ["Ga", 0.7032, 0.8956, 0.6928], ["Ga", 0.6988, 0.619, 0.9322], ["O", 0.6463, 0.8519, 0.9578], ["O", 0.4986, 0.0036, 0.6229], ["Ga", 0.7182, 0.278, 0.7841], ["O", 0.2971, 0.642, 0.6266], ["O", 0.5941, 0.5691, 0.719], ["Ga", 0.0058, 0.8532, 0.9456], ["O", 0.7008, 0.497, 0.8393], ["Ga", 0.82, 0.322, 0.9481], ["Ga", 0.1916, 0.1746, 0.9429], ["Ga", 0.5153, 0.1402, 0.6949], ["O", 0.1117, 0.4228, 0.9091], ["Ga", 0.5887, 0.3099, 0.8431], ["Ga", 0.9552, 0.2592, 0.9019], ["O", 0.6939, 0.9859, 0.8299], ["Ga", 0.852, 0.9144, 0.6463], ["O", 0.4513, 0.2537, 0.7128], ["Ga", 0.1679, 0.4783, 0.9439], ["O", 0.613, 0.8318, 0.7724], ["O", 0.6467, 0.4411, 0.9166], ["O", 0.6954, 0.8365, 0.6255], ["O", 0.3675, 0.0395, 0.6701], ["Ga", 0.6282, 0.1735, 0.6344], ["Ga", 0.5179, 0.3155, 0.9444], ["Ga", 0.0613, 0.6165, 0.7946], ["Ga", 0.8569, 0.2192, 0.6617], ["O", 0.6629, 0.2125, 0.8632], ["O", 0.5425, 0.4912, 0.9604], ["Ga", 0.5917, 0.1236, 0.8983], ["O", 0.4531, 0.3062, 0.8671], ["O", 0.1666, 0.9999, 0.818], ["Ga", 0.5777, 0.9468, 0.7437], ["Ga", 0.3039, 0.6712, 0.8267], ["O", 0.1909, 0.0162, 0.922], ["Ga", 0.5084, 0.627, 0.779], ["O", 0.9656, 0.7073, 0.8094], ["O", 0.0156, 0.9927, 0.6266], ["O", 0.3876, 0.867, 0.7537], ["O", 0.5514, 0.0125, 0.7095], ["O", 0.682, 0.3528, 0.7485], ["Sr", 0.9409, 0.2016, 0.7368], ["Ga", 0.7756, 0.5737, 0.8066], ["Ga", 0.0093, 0.8895, 0.884], ["O", 0.1201, 0.519, 0.8187], ["Ga", 0.3261, 0.3396, 0.6428], ["O", 0.9093, 0.0161, 0.7825], ["O", 0.8913, 0.9035, 0.8574], ["Ga", 0.298, 0.2654, 0.6984], ["O", 0.2126, 0.1735, 0.6663], ["O", 0.9036, 0.7865, 0.9134], ["O", 0.3977, 0.0336, 0.8766], ["O", 0.138, 0.083, 0.876], ["O", 0.3653, 0.7453, 0.8613], ["O", 0.5816, 0.6284, 0.9025], ["Ga", 0.7343, 0.9889, 0.7929], ["Ga", 0.8812, 0.506, 0.7433], ["Ga", 0.3187, 0.1428, 0.8893], ["O", 0.6534, 0.3387, 0.62], ["O", 0.0306, 0.3794, 0.6679], ["O", 0.8105, 0.8072, 0.6807], ["O", 0.3446, 0.1792, 0.9645], ["O", 0.0296, 0.018, 0.9627], ["O", 0.4364, 0.6342, 0.8137], ["Ga", 0.0855, 0.0786, 0.7974], ["O", 0.0892, 0.2054, 0.8239], ["Ga", 0.5023, 0.4393, 0.8952], ["O", 0.8549, 0.2642, 0.8103], ["Ga", 0.4309, 0.5886, 0.7064], ["Sr", 0.3676, 0.8196, 0.6652], ["Ga", 0.0089, 0.6735, 0.6394], ["Ga", 0.0637, 0.5227, 0.6947], ["Ga", 0.2522, 0.3104, 0.7599], ["O", 0.1111, 0.3377, 0.7733], ["O", 0.0052, 0.5185, 0.6214], ["O", 0.3947, 0.6081, 0.746], ["O", 0.8091, 0.196, 0.6238], ["Ga", 0.2985, 0.8414, 0.8808], ["O", 0.3269, 0.6439, 0.9583], ["O", 0.5016, 0.4803, 0.6248], ["Ga", 0.1384, 0.4795, 0.6368], ["O", 0.8349, 0.6996, 0.9616], ["O", 0.7502, 0.9581, 0.7279], ["O", 0.5693, 0.2284, 0.808], ["Ga", 0.4665, 0.8287, 0.9399], ["O", 0.6103, 0.9679, 0.9129], ["O", 0.3359, 0.1888, 0.6216], ["O", 0.4408, 0.4166, 0.7667], ["O", 0.9343, 0.4092, 0.7198], ["Ga", 0.1118, 0.8309, 0.8315], ["O", 0.3202, 0.8297, 0.9187]]}, "definitions": "The barrier for holes is the channel's valence edge less the insulator's, and that for electrons is the insulator's conduction edge less the channel's. By our own rule, the glass's valence edge passes over one filled level for every 20 anions, which in oxides usually puts it 0.2 to 0.7 eV under the highest, and with nitrogen can put it further. Its conduction edge passes over up to as many empty levels that are spread over fewer than ten atoms.", "run_times": ["r²SCAN and HSE06 on the channel's crystal (4 atoms): 11 s on 16 vCPUs (Intel Xeon).", "melt, quench and vibrations of the glass with PET-MAD, 6 runs (120 atoms): 3,302 to 3,759 s each on 4 vCPUs (AMD EPYC).", "r²SCAN relaxation of the glass in the DFT code, 6 runs (120 atoms): 122 to 417 s each on 16 vCPUs (AMD EPYC, Intel Xeon).", "levels of the glass in the DFT code, once with HSE06 and twice with dielectric-dependent PBE0, 6 runs (120 atoms): 398 to 7,417 s each on 16 vCPUs (AMD EPYC, Intel Xeon).", "melt and quench of the insulator on the channel with PET-MAD, 10 runs (302 atoms): 1,007 to 2,652 s each on 16 vCPUs (AMD EPYC, Intel Xeon).", "r²SCAN relaxation of the stack in the DFT code, 10 runs (392 atoms): 296 to 719 s each on 16 vCPUs (AMD EPYC, Intel Xeon)."]}